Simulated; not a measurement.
{"material": "CuSe₂ on AlGaN₂(000-1)", "family": "contacts to nitride semiconductors", "design": {"semiconductor": "AlGaN2", "face": "(000-1)", "contact": "CuSe2"}, "name": "CuSe₂ on AlGaN₂(000-1)", "semiconductor": "AlGaN2", "semiconductor_face": "(000-1)", "contact": "CuSe2", "contact_structure": "relaxed from COD 4105298", "contact_space_group": "Pnnm", "spin": "none, so any magnetic order is left out", "terminating_element": null, "segregated_element": null, "method": "Periodic cells of alternating semiconductor and contact, each with two interfaces and its own orientation of the contact, which takes the strain. The learned potential PET-MAD chose each cell's endings and arrangement. Our DFT code then relaxed all but the semiconductor's middle in r²SCAN (PAW, 480 eV). A barrier joins r²SCAN's Fermi level to the bulk's HSE06 band edges through the electrostatic potential in that middle, with spin–orbit coupling in the valence edge. It is the named face's, and the interface energy is the mean of that face's and the opposite one's. The interface energy is against the bulk semiconductor and the strained contact, whose strain energy is the learned potential's, at the chemical potentials given, which are in the middle of any range that is left free, and against the pure element for any added atoms. That with no reservoir has each cell at the potentials that favour it least, of those that the two crystals allow with the difference between the two mixed elements held as given. A relaxation has settled once its forces are under 0.12 eV/Å and the next step promises under 0.03 eV, or once they are under 0.35 eV/Å and two steps have gained under 0.03 eV.", "check_against_measurements": {"summary": "This method failed its comparison with measurements on such contacts. Against published electron barriers of 13 contacts on GaN and AlN, it was 1.16 eV off (root mean square), though studies of n-type and p-type layers differ by more than that among themselves. Within one study, the difference between two contacts was 1.00 eV off, which is worse than the 0.42 eV of predicting none. AlGaN₂, BN, most compounds and interface energies are unchecked. That comparison came before the search was made to favour stoichiometric faces, and a rerun of most of its cases was still worse than predicting none. The calculated gaps of GaN and AlN are 3.15 and 5.61 eV, against a measured 3.43 (Liu et al., MRS Proceedings) and 6.02 (Physical Review B 82, 075208, 2010). So these values are this method's, and aren't known to be a real contact's.", "properties": {}}, "notes": ["with one cell, the barrier is that of the arrangement found, and another search could give a different one", "across this face the ordered alloy is a stack of pure planes, and each face is tried with only three of its four endings, so which parent compound's layer the contact meets, and a surplus of up to a plane, needn't be a preference", "on this polar face the barrier is rough, as the potential's slope in the semiconductor's middle is followed in a straight line to the face", "every interface is clean and at 0 K; the search lets the outer 3 to 4 Å of each crystal mix, which for a reactive metal can take up most or all of the contact, as that may be only 11 Å thick", "the search is short and can miss the lowest arrangement, and the barriers have no image lowering or band bending", "the k-mesh is shifted to leave out the zone's centre, so states at a band's very edge aren't sampled; a negative barrier means that the Fermi level lies in the band, and its size is rough", "VASP supplied the band edges' small steps from the k-mesh to the true extrema, and the spin–orbit shift", "the two mixed elements' chemical potentials differ as the energies of formation of AlN and GaN do, or as nearly as the contact allows", "in choosing the cells, any more or less N than a stoichiometric face has was priced at whichever end of the semiconductor's range of chemical potentials favours it least", "AlGaN₂ is an ordered crystal, which stands for the alloy with equal parts", "the search could add or remove outer atoms, so the element that meets the contact needn't be the one that usually ends this face"], "electron_barrier_eV": 3.3, "hole_barrier_eV": 0.88, "hse06_band_gap_eV": 4.18, "interface_energy_J_per_m2": 1.54, "interface_energy_with_no_reservoir_J_per_m2": 1.67, "values_are": "means over the cells", "cells_without_a_result": 0, "barrier_standard_error_eV": 0.27, "barrier_standard_error_is": "from the 0.27 eV by which such a contact's cells usually scatter", "chemical_potentials_against_the_elements_eV": {"Al": -2.6, "Ga": -0.65, "N": -0.65, "Cu": -0.2, "Se": -0.1}, "cells": [{"contact_face": "(100)", "contact_strains_percent": [1.6, -3.7], "area_angstrom2": 68.5, "formula": "Al40Cu17Ga33N72Se29", "electron_barrier_eV": 3.3, "hole_barrier_eV": 0.88, "interface_energy_J_per_m2": 1.54, "rough_electron_barrier_at_the_opposite_face_eV": 1.36, "k_mesh": [4, 4, 1], "largest_force_eV_per_angstrom": 0.055, "relaxation_settled": true, "thickest_mixed_layer_angstrom": 0.1, "contact_atoms": 46, "contact_atoms_over_3.6_angstrom_from_the_semiconductors": 29, "structure_from_the_learned_potential": {"lattice_angstrom": [[6.291, 0.0, 0.0], [0.0, 10.896, 0.0], [1.236, -3.937, 37.628]], "species": ["Se", "Cu", "Cu", "Se", "Se", "Se", "Se", "Cu", "Cu", "Se", "Se", "Se", "Se", "Se", "Se", "Al", "Al", "Al", "Al", "Al", "Al", "Al", "Al", "N", "N", "N", "N", "N", "N", "N", "N", "Ga", "Ga", "Ga", "Ga", "Ga", "Ga", "Ga", "Ga", "N", "N", "N", "N", "N", "N", "N", "N", "Al", "Al", "Al", "Al", "Al", "Al", "Al", "Al", "N", "N", "N", "N", "N", "N", "N", "N", "Ga", "Ga", "Ga", "Ga", "Ga", "Ga", "Ga", "Ga", "N", "N", "N", "N", "N", "N", "N", "N", "Al", "Al", "Al", "Al", "Al", "Al", "Al", "Al", "N", "N", "N", "N", "N", "N", "N", "N", "Ga", "Ga", "Ga", "Ga", "Ga", "Ga", "Ga", "Ga", "N", "N", "N", "N", "N", "N", "N", "N", "Al", "Al", "Al", "Al", "Al", "Al", "Al", "Al", "N", "N", "N", "N", "N", "N", "N", "N", "Ga", "Ga", "Ga", "Ga", "Ga", "Ga", "Ga", "Ga", "N", "N", "N", "N", "N", "N", "N", "N", "Al", "Al", "Al", "Al", "Al", "Al", "Al", "Al", "N", "N", "N", "N", "N", "N", "N", "N", "Se", "Cu", "Cu", "Cu", "Se", "Cu", "Ga", "Se", "Se", "Se", "Se", "Cu", "Cu", "Cu", "Se", "Se", "Se", "Se", "Se", "Se", "Cu", "Cu", "Cu", "Se", "Se", "Se", "Se", "Se", "Se", "Cu", "Cu", "Cu"], "cartesian_positions_angstrom": [[1.253, 3.994, -16.265], [2.042, 7.392, -17.489], [1.775, 0.234, -16.125], [3.869, 7.206, -16.064], [0.575, 9.165, -16.585], [4.292, 3.969, -15.885], [3.953, 0.174, -15.479], [4.965, 4.376, -13.63], [3.084, 0.907, -13.26], [1.702, 2.874, -12.894], [-0.068, 6.306, -12.892], [2.784, 5.119, -12.874], [4.367, 7.903, -12.756], [5.125, 2.116, -12.846], [1.558, 10.045, -12.457], [0.068, 10.856, -10.497], [4.756, 2.678, -10.516], [-0.007, 5.523, -10.5], [1.591, 2.745, -10.442], [3.062, 10.86, -10.467], [3.141, 5.429, -10.459], [1.584, 8.257, -10.436], [4.679, 8.152, -10.4], [6.302, 3.679, -9.974], [4.714, 0.83, -9.984], [1.588, 6.408, -9.952], [3.187, 3.606, -9.921], [6.262, 9.056, -9.89], [4.696, 6.332, -9.882], [1.558, 0.953, -9.864], [3.149, 9.086, -9.827], [4.717, 0.884, -7.963], [6.294, 3.647, -7.957], [3.162, 3.621, -7.933], [1.577, 6.366, -7.937], [1.566, 0.922, -7.898], [4.714, 6.345, -7.908], [6.282, 9.072, -7.903], [3.146, 9.083, -7.872], [4.736, 2.707, -7.314], [0.008, 5.451, -7.291], [3.138, 5.439, -7.289], [1.572, 2.744, -7.289], [6.285, -0.004, -7.284], [1.567, 8.169, -7.268], [3.144, 0.013, -7.273], [4.718, 8.16, -7.261], [6.294, 5.445, -5.379], [1.571, 8.169, -5.365], [-0.003, 0.001, -5.374], [1.573, 2.731, -5.381], [3.144, 5.443, -5.379], [4.719, 8.168, -5.362], [3.148, 10.903, -5.369], [4.725, 2.719, -5.392], [4.718, 6.35, -4.818], [-0.001, 9.08, -4.812], [4.719, 0.91, -4.815], [-0.001, 3.631, -4.82], [1.573, 6.352, -4.816], [3.144, 9.082, -4.815], [1.57, 0.911, -4.82], [3.151, 3.627, -4.824], [4.718, 6.356, -2.846], [0.0, 9.08, -2.846], [4.718, 0.908, -2.846], [0.0, 3.632, -2.846], [1.573, 6.356, -2.846], [3.145, 9.08, -2.846], [1.573, 0.908, -2.846], [3.145, 3.632, -2.846], [6.291, 5.448, -2.178], [1.573, 8.172, -2.178], [0.0, 0.0, -2.178], [1.573, 2.724, -2.178], [3.145, 5.448, -2.178], [4.718, 8.172, -2.178], [3.145, 10.896, -2.178], [4.718, 2.724, -2.178], [6.291, 5.448, -0.286], [1.573, 8.172, -0.286], [0.0, 0.0, -0.286], [1.573, 2.724, -0.286], [3.145, 5.448, -0.286], [4.718, 8.172, -0.286], [3.145, 10.896, -0.286], [4.718, 2.724, -0.286], [4.718, 6.356, 0.286], [0.0, 9.08, 0.286], [4.718, 0.908, 0.286], [0.0, 3.632, 0.286], [1.573, 6.356, 0.286], [3.145, 9.08, 0.286], [1.573, 0.908, 0.286], [3.145, 3.632, 0.286], [4.718, 6.356, 2.252], [0.0, 9.08, 2.252], [4.718, 0.908, 2.252], [0.0, 3.632, 2.252], [1.573, 6.356, 2.252], [3.145, 9.08, 2.252], [1.573, 0.908, 2.252], [3.145, 3.632, 2.252], [6.291, 5.448, 2.919], [1.573, 8.172, 2.919], [0.0, 0.0, 2.919], [1.573, 2.724, 2.919], [3.145, 5.448, 2.919], [4.718, 8.172, 2.919], [3.145, 10.896, 2.919], [4.718, 2.724, 2.919], [6.296, 5.453, 4.823], [1.57, 8.169, 4.821], [0.002, -0.002, 4.816], [1.576, 2.723, 4.813], [3.143, 5.451, 4.824], [4.719, 8.172, 4.82], [3.148, 10.895, 4.818], [4.719, 2.725, 4.821], [4.719, 6.357, 5.377], [-0.001, 9.084, 5.387], [4.722, 0.905, 5.382], [0.007, 3.628, 5.379], [1.572, 6.36, 5.392], [3.142, 9.081, 5.38], [1.573, 0.908, 5.388], [3.141, 3.627, 5.383], [3.131, 9.076, 7.345], [1.57, 0.908, 7.355], [0.014, 3.633, 7.344], [4.715, 6.346, 7.35], [4.735, 0.906, 7.349], [6.291, 9.087, 7.362], [3.139, 3.638, 7.358], [1.576, 6.366, 7.387], [4.707, 8.176, 7.99], [3.15, 0.004, 7.996], [3.149, 5.444, 7.985], [4.726, 2.727, 7.969], [6.287, 5.437, 7.987], [1.564, 8.194, 8.022], [0.01, 0.005, 8.035], [1.572, 2.708, 8.052], [3.198, 0.037, 9.875], [4.741, 8.14, 9.884], [4.687, 2.721, 9.851], [0.042, 5.507, 9.902], [3.113, 5.471, 9.922], [1.51, 8.122, 9.964], [6.266, 10.88, 9.955], [1.627, 2.711, 9.97], [1.578, 6.353, 10.396], [3.131, 9.093, 10.408], [4.727, 0.942, 10.437], [4.717, 6.345, 10.403], [0.004, 3.63, 10.42], [6.25, 9.079, 10.49], [3.164, 3.643, 10.43], [1.605, 0.863, 10.558], [3.125, 9.141, 12.335], [4.75, 1.542, 12.342], [5.724, 8.845, 12.4], [5.003, 6.334, 12.302], [6.112, 3.65, 12.336], [3.644, 3.891, 12.321], [1.827, 0.36, 12.414], [0.243, 7.101, 13.884], [6.075, 0.012, 13.616], [2.788, 2.167, 13.766], [3.009, 5.799, 13.542], [-0.437, 8.796, 15.444], [-0.112, 5.488, 15.638], [-0.197, 1.401, 15.566], [3.522, 8.981, 16.004], [3.748, 1.544, 15.929], [3.812, 5.359, 15.75], [0.653, 7.198, 17.17], [0.576, 10.478, 16.923], [0.679, 3.39, 16.405], [3.313, 7.124, 17.418], [2.986, 10.72, 17.625], [3.133, 3.444, 17.212], [5.337, 7.124, 18.915], [5.256, 10.607, 18.675], [5.481, 3.495, 18.455], [1.987, 8.913, 20.334], [2.169, 1.442, 19.452], [2.341, 5.263, 18.705], [-0.512, 8.89, 20.513], [-0.504, 1.649, 19.978], [-0.622, 5.275, 20.448]]}, "structure_relaxed_in_r2scan": {"lattice_angstrom": [[6.291, 0.0, 0.0], [0.0, 10.896, 0.0], [1.063, -3.803, 37.571]], "species": ["Se", "Cu", "Cu", "Se", "Se", "Se", "Se", "Cu", "Cu", "Se", "Se", "Se", "Se", "Se", "Se", "Al", "Al", "Al", "Al", "Al", "Al", "Al", "Al", "N", "N", "N", "N", "N", "N", "N", "N", "Ga", "Ga", "Ga", "Ga", "Ga", "Ga", "Ga", "Ga", "N", "N", "N", "N", "N", "N", "N", "N", "Al", "Al", "Al", "Al", "Al", "Al", "Al", "Al", "N", "N", "N", "N", "N", "N", "N", "N", "Ga", "Ga", "Ga", "Ga", "Ga", "Ga", "Ga", "Ga", "N", "N", "N", "N", "N", "N", "N", "N", "Al", "Al", "Al", "Al", "Al", "Al", "Al", "Al", "N", "N", "N", "N", "N", "N", "N", "N", "Ga", "Ga", "Ga", "Ga", "Ga", "Ga", "Ga", "Ga", "N", "N", "N", "N", "N", "N", "N", "N", "Al", "Al", "Al", "Al", "Al", "Al", "Al", "Al", "N", "N", "N", "N", "N", "N", "N", "N", "Ga", "Ga", "Ga", "Ga", "Ga", "Ga", "Ga", "Ga", "N", "N", "N", "N", "N", "N", "N", "N", "Al", "Al", "Al", "Al", "Al", "Al", "Al", "Al", "N", "N", "N", "N", "N", "N", "N", "N", "Se", "Cu", "Cu", "Cu", "Se", "Cu", "Ga", "Se", "Se", "Se", "Se", "Cu", "Cu", "Cu", "Se", "Se", "Se", "Se", "Se", "Se", "Cu", "Cu", "Cu", "Se", "Se", "Se", "Se", "Se", "Se", "Cu", "Cu", "Cu"], "cartesian_positions_angstrom": [[1.602, 3.931, -16.338], [2.094, 7.346, -17.424], [1.886, 0.212, -16.137], [3.934, 7.178, -16.047], [0.671, 9.142, -16.554], [4.505, 3.893, -15.785], [4.056, 0.158, -15.454], [5.119, 4.303, -13.499], [3.052, 0.889, -13.31], [1.665, 2.988, -12.91], [-0.026, 6.352, -12.893], [2.882, 5.09, -12.878], [4.424, 7.946, -12.777], [5.1, 1.986, -12.796], [1.56, 10.026, -12.452], [0.056, 10.868, -10.524], [4.737, 2.67, -10.512], [-0.012, 5.526, -10.505], [1.575, 2.76, -10.47], [3.057, 10.867, -10.484], [3.143, 5.435, -10.465], [1.579, 8.265, -10.467], [4.682, 8.163, -10.411], [6.284, 3.682, -9.965], [4.704, 0.83, -9.949], [1.587, 6.411, -9.948], [3.172, 3.614, -9.914], [6.262, 9.066, -9.884], [4.699, 6.344, -9.877], [1.549, 0.968, -9.874], [3.147, 9.088, -9.83], [4.711, 0.88, -7.962], [6.287, 3.648, -7.966], [3.154, 3.622, -7.942], [1.575, 6.371, -7.949], [1.559, 0.926, -7.916], [4.712, 6.35, -7.917], [6.28, 9.077, -7.916], [3.142, 9.086, -7.885], [4.729, 2.71, -7.308], [0.007, 5.453, -7.29], [3.135, 5.442, -7.288], [1.565, 2.745, -7.286], [6.284, -0.002, -7.277], [1.564, 8.171, -7.267], [3.134, 0.014, -7.268], [4.714, 8.165, -7.258], [6.292, 5.448, -5.383], [1.568, 8.171, -5.369], [-0.005, 0.002, -5.376], [1.568, 2.733, -5.383], [3.141, 5.446, -5.382], [4.716, 8.17, -5.365], [3.142, 10.904, -5.371], [4.72, 2.722, -5.394], [4.716, 6.353, -4.816], [-0.003, 9.083, -4.81], [4.716, 0.912, -4.814], [-0.004, 3.635, -4.819], [1.572, 6.355, -4.814], [3.142, 9.084, -4.813], [1.567, 0.916, -4.816], [3.148, 3.631, -4.822], [4.718, 6.356, -2.846], [0.0, 9.08, -2.846], [4.718, 0.908, -2.846], [0.0, 3.632, -2.846], [1.573, 6.356, -2.846], [3.145, 9.08, -2.846], [1.573, 0.908, -2.846], [3.145, 3.632, -2.846], [6.291, 5.448, -2.178], [1.573, 8.172, -2.178], [0.0, 0.0, -2.178], [1.573, 2.724, -2.178], [3.145, 5.448, -2.178], [4.718, 8.172, -2.178], [3.145, 10.896, -2.178], [4.718, 2.724, -2.178], [6.291, 5.448, -0.286], [1.573, 8.172, -0.286], [0.0, 0.0, -0.286], [1.573, 2.724, -0.286], [3.145, 5.448, -0.286], [4.718, 8.172, -0.286], [3.145, 10.896, -0.286], [4.718, 2.724, -0.286], [4.718, 6.356, 0.286], [0.0, 9.08, 0.286], [4.718, 0.908, 0.286], [0.0, 3.632, 0.286], [1.573, 6.356, 0.286], [3.145, 9.08, 0.286], [1.573, 0.908, 0.286], [3.145, 3.632, 0.286], [4.718, 6.356, 2.252], [0.0, 9.08, 2.252], [4.718, 0.908, 2.252], [0.0, 3.632, 2.252], [1.573, 6.356, 2.252], [3.145, 9.08, 2.252], [1.573, 0.908, 2.252], [3.145, 3.632, 2.252], [6.291, 5.448, 2.919], [1.573, 8.172, 2.919], [0.0, 0.0, 2.919], [1.573, 2.724, 2.919], [3.145, 5.448, 2.919], [4.718, 8.172, 2.919], [3.145, 10.896, 2.919], [4.718, 2.724, 2.919], [6.299, 5.45, 4.823], [1.574, 8.168, 4.822], [0.004, -0.004, 4.818], [1.578, 2.722, 4.814], [3.147, 5.448, 4.826], [4.722, 8.17, 4.82], [3.149, 10.894, 4.82], [4.721, 2.723, 4.822], [4.725, 6.356, 5.375], [0.002, 9.082, 5.387], [4.725, 0.904, 5.38], [0.01, 3.627, 5.377], [1.577, 6.359, 5.388], [3.148, 9.08, 5.379], [1.575, 0.908, 5.387], [3.144, 3.626, 5.384], [3.141, 9.069, 7.345], [1.572, 0.903, 7.354], [0.019, 3.625, 7.342], [4.726, 6.342, 7.346], [4.739, 0.902, 7.346], [6.297, 9.081, 7.363], [3.143, 3.631, 7.361], [1.588, 6.361, 7.377], [4.716, 8.168, 7.996], [3.155, -0.002, 7.988], [3.162, 5.441, 7.982], [4.733, 2.722, 7.97], [6.301, 5.431, 7.982], [1.574, 8.187, 8.018], [0.012, -0.002, 8.032], [1.574, 2.704, 8.052], [3.201, 0.028, 9.861], [4.753, 8.131, 9.892], [4.691, 2.714, 9.851], [0.059, 5.5, 9.886], [3.132, 5.465, 9.913], [1.526, 8.12, 9.95], [6.27, 10.875, 9.95], [1.63, 2.707, 9.968], [1.597, 6.349, 10.393], [3.149, 9.087, 10.412], [4.728, 0.937, 10.431], [4.743, 6.334, 10.418], [0.004, 3.626, 10.437], [6.267, 9.074, 10.483], [3.168, 3.638, 10.412], [1.608, 0.859, 10.545], [3.154, 9.15, 12.339], [4.626, 1.362, 12.365], [5.851, 8.815, 12.405], [5.122, 6.23, 12.325], [6.067, 3.703, 12.34], [3.626, 3.836, 12.312], [1.852, 0.352, 12.389], [0.309, 7.121, 13.902], [6.14, 0.009, 13.66], [2.818, 2.164, 13.772], [2.949, 5.817, 13.409], [-0.462, 8.857, 15.427], [-0.292, 5.488, 15.607], [-0.284, 1.424, 15.644], [3.456, 9.027, 15.908], [3.682, 1.593, 15.992], [3.632, 5.466, 15.714], [0.492, 7.228, 17.074], [0.495, 10.515, 16.953], [0.577, 3.447, 16.386], [3.043, 7.256, 17.362], [2.917, 10.709, 17.554], [3.001, 3.53, 17.172], [5.284, 7.235, 18.964], [5.187, 10.68, 18.722], [5.449, 3.55, 18.496], [1.973, 9.022, 20.25], [2.078, 1.538, 19.438], [2.303, 5.332, 18.674], [-0.564, 8.997, 20.51], [-0.497, 1.714, 20.026], [-0.723, 5.374, 20.448]]}}], "notes_on_the_results": {"notes": ["the search could add or remove atoms at the chemical potentials given, as if from a reservoir, and the interface energy includes what that gained; had the two crystals been their only source, with pure elements left over or the alloy's proportions shifted, the same cells would give 1.67 J/m², or less if those elements reacted in turn"]}, "run_times": ["structure search with the learned potential PET-MAD (191 atoms): 878 s on 16 vCPUs (AMD EPYC).", "r²SCAN relaxation in our DFT code (191 atoms): 451 s on 16 vCPUs (AMD EPYC).", "r²SCAN single point in our DFT code (191 atoms): 1,664 s on 16 vCPUs (Intel Xeon)."]}